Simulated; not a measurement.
{"material": "amorphous SiO₂/largely crystalline HfO₂ with an oxide layer of 75% Ba and 25% Nb", "family": "dipole layers between amorphous silica and largely crystalline hafnia", "design": {"dopant": "Nb", "codopant": "Ba", "share": 75}, "added_cations_1e14_per_cm2": {"Ba": 5.44, "Nb": 1.81}, "method": "Learned potentials made this structure. NEP89 quenched the two films, and PET-MAD relaxed them, and then, with every mass set to 25 u, melted the middle of the stack at 5000 K, held it at 3200 K for 4.5 ps, cooled it to 1400 K in 9 ps and then to 100 K, and relaxed it. r²SCAN at 500 eV (PAW, Γ point, dipole correction) then relaxed it for up to 12 steps, towards 0.12 eV/Å. Atoms tagged 0 stayed where the potentials put them, and those tagged 2 moved as one body. The undoped stacks' and crystalline oxides' values were calculated beforehand in the DFT code, with the same PAW files. A threshold shift is the vacuum step of a blank, which is the same stack with a layer of HfO₂, less this stack's.", "check_against_measurements": "This method missed its check: for six elements, differences between mean shifts were 0.32 V off, where 0.25 was allowed and predicting no change gives 0.44. That supports a large change's direction, and not its size. The other quantities are unchecked. No measured shift was compared for Ba. No measured shift was compared for Nb.", "limits": "There is no silicon channel, gate metal or fixed charge, and the layer was put at the interface by hand. The potentials have no explicit long-range electrostatics. PET-MAD's energies favour large dipoles more than r²SCAN's do, so it probably exaggerates differences between layers. The slab's free faces can set its gap. The melt's height is fixed by an assumed volume for each oxide, which the added thickness mostly repeats.", "note": "This is one small glass. Its step scatters from glass to glass by 0.6 to 1.2 V, depending on the layer, so only the mean of many is a prediction. A state's shares are as the DFT code divides it among the atoms, and another division would give other shares.", "zero_of_the_shifts": "The blank only adds HfO₂ to HfO₂, which should shift nothing, yet its vacuum step lies 0.26 ± 0.05 V from that of the stack with no layer, for an unknown cause. So the zero of these shifts is unsure by about that much, and those from the blank were mostly more negative than the measured ones.", "threshold_shift_of_all_cells_V": {"mean": -1.18, "standard_error": 0.075, "cells": 127, "mean_from_the_stack_with_no_layer": -0.92}, "r2SCAN": {"vacuum_step_hafnia_less_silica_eV": -0.036, "slab_gap_eV": 3.444, "highest_filled_state_shares": {"O": 0.95, "Si": 0.0, "Hf": 0.05, "Nb": 0.0, "Ba": 0.0}, "lowest_empty_state_shares": {"O": 0.36, "Si": 0.0, "Hf": 0.05, "Nb": 0.54, "Ba": 0.05}, "threshold_shift_V": -1.963, "largest_force_left_eV_per_angstrom": 0.741, "dopants": {"Ba": {"effective_coordination_number": 5.13, "oxygen_bond_angstrom": 2.682, "share_of_its_oxygens_on_Si": 0.29, "share_of_its_oxygens_on_Hf": 0.62}, "Nb": {"effective_coordination_number": 4.58, "oxygen_bond_angstrom": 1.916, "share_of_its_oxygens_on_Si": 0.1, "share_of_its_oxygens_on_Hf": 0.7}}, "Si_O_Si_bridges": 46, "oxygens_on_one_Si": 4, "O_O_bonds": 0}, "HSE06_on_that_structure": {"vacuum_step_hafnia_less_silica_eV": -0.127, "slab_gap_eV": 4.542}, "structure_from_the_learned_potentials": {"cell_angstrom": [10.5, 10.5, 30.0], "elements": "O O O O Si O O Si O O O Si O O Si O O Si O O O O O O O O O O Si O Si O Si O O Si O Si O O O O Si O Si O O Si O O Si Si Si O O Si O O O O O Si Si O Si Si O Si Si Si O O O O O O O O O O O Hf Hf O Hf Hf O O O O O O O O O O O O O Hf O Hf O Hf O O O Hf O O O O Hf O O O O O Hf O Hf O Hf Hf Hf Hf Hf Hf Hf Hf O O O Hf Hf O O Hf O O O Hf O Hf O O Nb O Ba Ba O O O Ba O Ba O O O Nb Ba O Ba", "tags": "1011110101001111001100110100100110001000100101010101011100000001010010011121111122212121112221212222221212111222111122121121111121221222222211121111111111111111111", "positions_angstrom": [[1.344, 1.889, 10.102], [8.316, 8.392, 5.58], [4.475, 3.924, 11.867], [0.989, 0.248, 12.198], [1.379, 1.762, 11.729], [8.845, 4.644, 12.369], [6.318, 6.711, 5.401], [4.409, 2.295, 11.805], [1.421, 1.264, 5.655], [6.503, 10.416, 10.264], [6.534, 1.057, 6.08], [5.37, 5.598, 6.093], [4.265, 9.388, 10.434], [4.447, 5.07, 9.617], [7.335, 9.287, 11.057], [0.239, 2.814, 12.222], [9.181, 1.003, 5.721], [1.27, 0.757, 8.952], [7.43, 10.117, 12.47], [8.169, 2.079, 11.959], [0.269, 9.429, 5.856], [5.67, 9.144, 5.888], [6.928, 7.748, 11.224], [3.17, 7.351, 9.311], [2.613, 5.385, 7.696], [6.566, 5.304, 11.38], [7.86, 4.992, 8.257], [8.038, 2.604, 7.438], [4.991, 5.279, 11.125], [3.978, 0.631, 5.856], [2.709, 4.539, 6.312], [8.963, 6.152, 10.29], [3.598, 7.971, 10.758], [3.137, 3.019, 6.609], [5.168, 0.045, 8.153], [8.206, 8.943, 8.48], [1.184, 9.841, 9.77], [0.126, 0.5, 6.238], [1.202, 4.577, 5.719], [2.591, 0.856, 8.025], [2.869, 2.035, 12.319], [9.595, 8.329, 7.901], [6.825, 8.054, 6.162], [4.263, 6.707, 11.582], [2.78, 1.459, 6.524], [4.487, 1.573, 10.327], [8.992, 4.563, 5.918], [7.856, 6.312, 11.65], [10.44, 6.802, 5.927], [7.704, 1.172, 14.482], [10.389, 5.257, 6.4], [1.005, 9.349, 11.319], [3.793, 6.082, 8.536], [10.348, 8.427, 11.847], [9.471, 3.618, 10.041], [7.195, 1.215, 12.969], [3.939, 5.173, 5.424], [8.042, 10.459, 7.914], [7.034, 8.044, 7.791], [0.086, 0.824, 7.851], [4.993, 6.322, 7.493], [9.786, 8.22, 6.286], [7.77, 4.099, 6.907], [8.576, 9.147, 10.028], [9.235, 4.966, 9.126], [5.028, 0.148, 9.741], [6.305, 4.276, 6.249], [5.329, 0.082, 6.53], [9.223, 3.279, 11.651], [7.97, 1.132, 6.802], [10.423, 5.112, 8.034], [2.314, 8.367, 11.659], [4.663, 3.628, 21.052], [10.344, 4.913, 16.799], [5.888, 7.104, 24.545], [4.582, 6.852, 21.007], [9.552, 3.421, 20.972], [2.176, 7.417, 20.582], [4.594, 0.072, 21.0], [9.535, 7.569, 20.934], [8.651, 1.853, 22.783], [1.931, 8.85, 24.171], [4.517, 0.101, 23.072], [2.72, 6.62, 15.912], [9.764, 3.603, 23.072], [3.854, 5.693, 17.344], [5.929, 5.348, 22.589], [5.596, 6.504, 16.67], [9.687, 10.433, 20.899], [4.162, 8.091, 18.312], [8.33, 7.099, 24.597], [3.078, 0.101, 24.596], [3.402, 5.351, 22.784], [5.78, 1.244, 18.37], [0.637, 7.103, 24.543], [0.169, 7.864, 15.743], [5.888, 3.6, 24.547], [0.68, 8.849, 22.586], [3.078, 3.6, 24.599], [1.93, 5.35, 24.171], [8.329, 0.1, 24.595], [7.183, 8.85, 24.172], [0.515, 8.461, 18.481], [1.931, 1.849, 24.171], [8.142, 7.402, 16.731], [0.679, 5.351, 22.585], [3.515, 1.994, 19.29], [3.958, 8.712, 20.216], [7.279, 0.603, 20.592], [3.401, 1.852, 22.783], [8.653, 8.85, 22.782], [8.65, 5.352, 22.781], [9.495, 8.746, 17.286], [8.225, 6.851, 13.142], [8.247, 8.98, 18.818], [6.035, 8.674, 19.875], [8.329, 3.602, 24.599], [5.929, 1.843, 22.589], [6.497, 7.768, 18.034], [0.678, 1.842, 22.587], [6.179, 5.034, 20.442], [2.162, 10.179, 20.346], [7.181, 1.849, 24.173], [7.777, 9.158, 20.727], [4.136, 2.079, 17.313], [2.993, 5.451, 20.365], [1.853, 1.845, 20.457], [8.836, 1.866, 20.019], [4.516, 3.602, 23.075], [5.498, 1.769, 20.329], [3.078, 7.1, 24.597], [5.929, 8.849, 22.589], [1.923, 3.819, 20.67], [9.767, 0.102, 23.07], [7.181, 5.351, 24.173], [3.401, 8.851, 22.782], [0.638, 3.603, 24.541], [4.516, 7.103, 23.072], [5.888, 0.102, 24.545], [0.637, 0.101, 24.543], [2.192, 5.667, 18.55], [0.684, 8.811, 20.419], [6.373, 9.65, 16.795], [9.767, 7.102, 23.07], [7.051, 3.249, 20.091], [9.118, 10.46, 16.386], [0.885, 6.129, 15.839], [8.324, 1.863, 17.976], [9.186, 9.124, 13.986], [7.655, 5.433, 15.213], [0.338, 1.805, 19.222], [5.623, 1.665, 12.701], [7.206, 6.253, 19.273], [0.316, 2.093, 16.713], [0.715, 5.453, 14.202], [3.63, 9.105, 16.09], [2.786, 0.932, 16.561], [3.65, 3.87, 16.672], [4.673, 5.127, 19.113], [7.118, 0.876, 16.776], [10.062, 5.417, 19.501], [5.79, 1.94, 16.022], [0.733, 5.986, 11.835]]}, "structure_after_r2SCAN": {"cell_angstrom": [10.5, 10.5, 30.0], "elements": "O O O O Si O O Si O O O Si O O Si O O Si O O O O O O O O O O Si O Si O Si O O Si O Si O O O O Si O Si O O Si O O Si Si Si O O Si O O O O O Si Si O Si Si O Si Si Si O O O O O O O O O O O Hf Hf O Hf Hf O O O O O O O O O O O O O Hf O Hf O Hf O O O Hf O O O O Hf O O O O O Hf O Hf O Hf Hf Hf Hf Hf Hf Hf Hf O O O Hf Hf O O Hf O O O Hf O Hf O O Nb O Ba Ba O O O Ba O Ba O O O Nb Ba O Ba", "tags": "1011110101001111001100110100100110001000100101010101011100000001010010011121111122212121112221212222221212111222111122121121111121221222222211121111111111111111111", "positions_angstrom": [[1.428, 1.88, 10.1], [8.316, 8.392, 5.58], [4.658, 3.95, 11.887], [1.237, 0.217, 12.199], [1.535, 1.736, 11.728], [9.108, 4.482, 12.725], [6.318, 6.711, 5.401], [4.522, 2.339, 11.811], [1.421, 1.264, 5.655], [6.552, 10.601, 10.233], [6.534, 1.057, 6.08], [5.37, 5.598, 6.093], [4.319, 9.466, 10.481], [4.388, 5.05, 9.626], [7.33, 9.434, 11.001], [0.381, 2.723, 12.25], [9.181, 1.003, 5.721], [1.27, 0.757, 8.952], [7.463, 10.114, 12.453], [8.267, 2.064, 11.826], [0.269, 9.429, 5.856], [5.67, 9.144, 5.888], [6.741, 7.927, 11.022], [3.281, 7.429, 9.245], [2.613, 5.385, 7.696], [6.64, 5.411, 11.208], [7.86, 4.992, 8.257], [8.038, 2.604, 7.438], [5.038, 5.311, 11.095], [3.978, 0.631, 5.856], [2.709, 4.539, 6.312], [8.914, 6.228, 10.2], [3.67, 8.003, 10.723], [3.137, 3.019, 6.609], [5.168, 0.045, 8.153], [8.206, 8.943, 8.48], [1.178, 9.839, 9.74], [0.126, 0.5, 6.238], [1.202, 4.577, 5.719], [2.591, 0.856, 8.025], [3.001, 2.081, 12.347], [9.595, 8.329, 7.901], [6.825, 8.054, 6.162], [4.371, 6.76, 11.527], [2.78, 1.459, 6.524], [4.516, 1.654, 10.31], [8.992, 4.563, 5.918], [7.747, 6.595, 11.381], [10.44, 6.802, 5.927], [7.898, 1.158, 14.356], [10.389, 5.257, 6.4], [1.071, 9.35, 11.306], [3.793, 6.082, 8.536], [10.351, 8.522, 11.82], [9.563, 3.748, 10.167], [7.33, 1.245, 12.887], [3.939, 5.173, 5.424], [8.042, 10.459, 7.914], [7.034, 8.044, 7.791], [0.086, 0.824, 7.851], [4.993, 6.322, 7.493], [9.786, 8.22, 6.286], [7.77, 4.099, 6.907], [8.581, 9.176, 10.019], [9.235, 4.966, 9.126], [5.046, 0.224, 9.739], [6.305, 4.276, 6.249], [5.329, 0.082, 6.53], [9.375, 3.266, 11.776], [7.97, 1.132, 6.802], [10.423, 5.112, 8.034], [2.338, 8.321, 11.562], [6.072, 4.298, 20.707], [11.804, 5.532, 16.487], [7.312, 7.788, 24.196], [5.97, 7.522, 20.672], [10.955, 4.126, 20.629], [3.548, 8.132, 20.261], [5.976, 0.78, 20.657], [10.943, 8.266, 20.557], [10.074, 2.536, 22.434], [3.354, 9.533, 23.822], [5.941, 0.784, 22.723], [3.849, 7.427, 15.643], [11.188, 4.286, 22.723], [5.058, 6.588, 17.09], [7.353, 6.031, 22.24], [6.797, 7.361, 16.299], [11.098, 11.118, 20.549], [5.423, 8.737, 18.035], [9.754, 7.782, 24.248], [4.502, 0.784, 24.247], [4.826, 6.035, 22.435], [7.121, 1.848, 18.024], [2.061, 7.786, 24.194], [1.195, 8.428, 15.204], [7.312, 4.284, 24.198], [2.104, 9.532, 22.237], [4.502, 4.284, 24.25], [3.354, 6.034, 23.822], [9.753, 0.783, 24.246], [8.606, 9.533, 23.824], [1.875, 9.291, 18.032], [3.355, 2.532, 23.822], [9.433, 8.001, 16.457], [2.103, 6.035, 22.236], [4.93, 2.759, 18.908], [5.323, 9.396, 19.92], [8.678, 1.278, 20.247], [4.825, 2.535, 22.434], [10.076, 9.533, 22.433], [10.074, 6.035, 22.432], [10.809, 9.415, 16.877], [8.335, 6.964, 12.811], [9.63, 9.662, 18.465], [7.404, 9.356, 19.556], [9.753, 4.286, 24.25], [7.352, 2.526, 22.24], [7.843, 8.43, 17.741], [2.102, 2.525, 22.238], [7.53, 5.71, 20.089], [3.568, 10.862, 19.98], [8.605, 2.532, 23.824], [9.168, 9.834, 20.378], [5.626, 2.989, 16.996], [4.347, 6.133, 20.096], [3.291, 2.53, 20.142], [10.265, 2.53, 19.728], [5.94, 4.285, 22.726], [6.914, 2.45, 20.0], [4.502, 7.784, 24.248], [7.353, 9.532, 22.24], [3.353, 4.465, 20.434], [11.191, 0.785, 22.721], [8.605, 6.034, 23.824], [4.825, 9.534, 22.433], [2.062, 4.286, 24.192], [5.94, 7.786, 22.723], [7.312, 0.785, 24.196], [2.061, 0.784, 24.194], [3.477, 6.324, 18.329], [2.072, 9.505, 20.027], [7.661, 10.265, 16.585], [11.191, 7.785, 22.721], [8.433, 3.927, 19.693], [10.248, 11.092, 15.915], [2.094, 6.78, 15.362], [9.768, 2.4, 17.702], [9.277, 9.214, 14.073], [8.155, 5.542, 15.052], [1.77, 2.518, 18.905], [5.729, 1.653, 12.688], [8.596, 6.907, 18.96], [1.758, 2.794, 16.416], [1.966, 5.933, 13.793], [5.064, 9.904, 15.808], [4.371, 1.847, 16.112], [5.227, 4.786, 16.266], [6.005, 5.855, 18.77], [8.448, 1.534, 16.556], [11.358, 6.106, 19.136], [7.538, 3.102, 15.967], [0.599, 6.065, 11.886]]}, "run_times": ["melt and quench of 2 cells with the learned potential PET-MAD, 64 runs (163 atoms): 2,901 to 10,385 s each on 4 vCPUs (AMD EPYC, Intel Xeon).", "r²SCAN relaxation, 127 runs (163 atoms): 127 to 1,508 s each on 16 vCPUs (AMD EPYC, Intel Xeon).", "HSE06 single point, 4 runs (163 atoms): 476 to 915 s each on 16 vCPUs (AMD EPYC, Intel Xeon)."]}